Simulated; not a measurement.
{"material": "amorphous Al₀.₇Sm₀.₃O₁.₅ on GaN", "family": "amorphous insulators on GaN and silicon carbide", "design": {"channel": "GaN", "host": "Al", "guest": "Sm", "share": 0.3, "nitrogen": 0}, "what": "one periodic stack of amorphous Al₀.₇Sm₀.₃O₁.₅ and GaN(0001), with two interfaces", "formula": "Al35Ga120Sm15H18N120O84", "method": "Quenched from the melt with the learned potential PET-MAD, and partly relaxed in r²SCAN (our DFT code) with the channel's inner planes held. The barriers use this stack's line-up, HSE06 edges for the channel, and dielectric-dependent PBE0 edges for the vibrating glass. The channel is two mirrored halves, whose backs are capped with hydrogen and face each other across a gap.", "check_against_measurements": {"summary": "Barriers for holes were compared with 18 photoemission values from three groups, mostly of simple oxides on GaN. A change of insulator within one group's values was 0.63 eV off, against 1.03 eV for predicting no change, but among the metal oxides alone it was hardly better than predicting no change. Barriers for electrons failed the same check (1.6 eV off, no better than no change), and oxynitrides, the interface's own dipole and the other properties are unchecked.", "properties": {"barrier for holes": {"bar": "missed, with an error in a change of 0.63 eV, where 0.5 was allowed and predicting no change gives 1.03", "least_change_taken_as_resolved": "0.65 eV"}}, "failed": {"barrier for electrons": "an error in a change of 1.63 eV, against a bar of 0.50 and 1.60 for predicting no change"}}, "known_limit": "Against 12 measured cases on GaN and SiC, ten of this method's conduction edges were within about 0.8 eV, as often high as low. MgO's was about 3 eV too low, and that of an oxide of Al and Ti 1.5 eV too high. So a change in the barrier for electrons between insulators was no better than predicting none. Where our DFT code holds a lanthanide's 4f shell in the core, it uses pslibrary's PAW files with an added f projector. That projector was set by agreement with VASP, so a repeat in VASP isn't wholly independent.", "caveats": ["The learned potential treated Sm as Y. DFT has Sm with its 4f shell in the core, so the edges leave out any 4f levels.", "By our own rule, a cell is partly crystallised if its cations' strongest Bragg peak is over half a perfect crystal's. Glassy ones have 0.15 to 0.4 of it, and some lie between.", "The hybrid's gaps of these glasses can miss those of real films by about 2 eV either way. Silica's is 9.9 eV against a measured 8.9 (Afanas'ev and Stesmans, 2000), and MgO's barriers on GaN are 2.3 eV for holes and 0.1 for electrons, against a measured 1.2 and 2.8 (Supardan and colleagues, 2019)."], "against_photoemission": "This very pair wasn't compared. In the check's Al₂O₃ on GaN, the insulator's conduction edge over the channel's valence edge is 0.13 eV above the median of 3 series of measurements (whose values span 0.8 eV), and the barrier for holes is within 0.1 eV of the median of 2 series of measurements (whose values span 0.8 eV). This design may miss by another amount.", "quench_ps": 13.8, "partly_crystallised": false, "strongest_bragg_peak_of_the_cations": 0.215, "barriers_ev": {"electrons": 2.486, "holes": 0.943}, "r2scan_gap_at_one_k_point_ev": 1.775, "largest_force_left_ev_angstrom": 0.215, "structure_from_learned_potential": {"lattice_angstrom": [[9.567, 5.524, 0.0], [-9.567, 5.524, 0.0], [0.0, 0.0, 46.14]], "sites_fractional": [["Ga", 0.9984, 0.493, 0.6071], ["Ga", 0.1706, 0.8297, 0.6063], ["Ga", 0.9947, 0.9878, 0.6087], ["Ga", 0.1672, 0.3311, 0.6084], ["Ga", 0.3324, 0.6653, 0.6069], ["Ga", 0.3345, 0.1672, 0.6071], ["Ga", 0.4975, 0.5042, 0.6114], ["Ga", 0.6652, 0.8337, 0.605], ["Ga", 0.4984, 0.9962, 0.6081], ["Ga", 0.6666, 0.3319, 0.6059], ["Ga", 0.836, 0.6608, 0.6085], ["Ga", 0.8326, 0.1594, 0.6099], ["N", 0.1636, 0.6598, 0.5936], ["N", 0.3338, 0.9999, 0.5935], ["N", 0.1621, 0.1595, 0.5958], ["N", 0.3323, 0.4977, 0.5942], ["N", 0.4987, 0.8333, 0.5925], ["N", 0.5012, 0.339, 0.5944], ["N", 0.669, 0.664, 0.5957], ["N", 0.8358, 0.9976, 0.5938], ["N", 0.6673, 0.1629, 0.5949], ["N", 0.8336, 0.4964, 0.5935], ["N", 0.0008, 0.8267, 0.5939], ["N", 0.9988, 0.3267, 0.5941], ["Ga", 0.1662, 0.6654, 0.5514], ["Ga", 0.3338, 0.0003, 0.5515], ["Ga", 0.1657, 0.1656, 0.5523], ["Ga", 0.3336, 0.4996, 0.552], ["Ga", 0.4996, 0.8338, 0.551], ["Ga", 0.5002, 0.3351, 0.552], ["Ga", 0.6666, 0.6651, 0.5524], ["Ga", 0.8343, 0.0006, 0.5516], ["Ga", 0.6671, 0.1656, 0.5521], ["Ga", 0.8337, 0.5, 0.5513], ["Ga", 0.9999, 0.8325, 0.5516], ["Ga", 0.9998, 0.3321, 0.552], ["N", 0.0, 0.5, 0.5379], ["N", 0.1667, 0.8333, 0.5379], ["N", 0.0, 0.0, 0.5379], ["N", 0.1667, 0.3333, 0.5379], ["N", 0.3333, 0.6667, 0.5379], ["N", 0.3333, 0.1667, 0.5379], ["N", 0.5, 0.5, 0.5379], ["N", 0.6667, 0.8333, 0.5379], ["N", 0.5, 0.0, 0.5379], ["N", 0.6667, 0.3333, 0.5379], ["N", 0.8333, 0.6667, 0.5379], ["N", 0.8333, 0.1667, 0.5379], ["Ga", 0.0, 0.5, 0.4955], ["Ga", 0.1667, 0.8333, 0.4955], ["Ga", 0.0, 0.0, 0.4955], ["Ga", 0.1667, 0.3333, 0.4955], ["Ga", 0.3333, 0.6667, 0.4955], ["Ga", 0.3333, 0.1667, 0.4955], ["Ga", 0.5, 0.5, 0.4955], ["Ga", 0.6667, 0.8333, 0.4955], ["Ga", 0.5, 0.0, 0.4955], ["Ga", 0.6667, 0.3333, 0.4955], ["Ga", 0.8333, 0.6667, 0.4955], ["Ga", 0.8333, 0.1667, 0.4955], ["N", 0.1667, 0.6667, 0.4817], ["N", 0.3333, 1.0, 0.4817], ["N", 0.1667, 0.1667, 0.4817], ["N", 0.3333, 0.5, 0.4817], ["N", 0.5, 0.8333, 0.4817], ["N", 0.5, 0.3333, 0.4817], ["N", 0.6667, 0.6667, 0.4817], ["N", 0.8333, 1.0, 0.4817], ["N", 0.6667, 0.1667, 0.4817], ["N", 0.8333, 0.5, 0.4817], ["N", 0.0, 0.8333, 0.4817], ["N", 1.0, 0.3333, 0.4817], ["Ga", 0.1667, 0.6667, 0.4392], ["Ga", 0.3333, 1.0, 0.4392], ["Ga", 0.1667, 0.1667, 0.4392], ["Ga", 0.3333, 0.5, 0.4392], ["Ga", 0.5, 0.8333, 0.4392], ["Ga", 0.5, 0.3333, 0.4392], ["Ga", 0.6667, 0.6667, 0.4392], ["Ga", 0.8333, 1.0, 0.4392], ["Ga", 0.6667, 0.1667, 0.4392], ["Ga", 0.8333, 0.5, 0.4392], ["Ga", 0.0, 0.8333, 0.4392], ["Ga", 1.0, 0.3333, 0.4392], ["N", 0.0, 0.5, 0.4254], ["N", 0.1667, 0.8333, 0.4254], ["N", 0.0, 0.0, 0.4254], ["N", 0.1667, 0.3333, 0.4254], ["N", 0.3333, 0.6667, 0.4254], ["N", 0.3333, 0.1667, 0.4254], ["N", 0.5, 0.5, 0.4254], ["N", 0.6667, 0.8333, 0.4254], ["N", 0.5, 0.0, 0.4254], ["N", 0.6667, 0.3333, 0.4254], ["N", 0.8333, 0.6667, 0.4254], ["N", 0.8333, 0.1667, 0.4254], ["Ga", 0.0, 0.5, 0.3829], ["Ga", 0.1667, 0.8333, 0.3829], ["Ga", 0.0, 0.0, 0.3829], ["Ga", 0.1667, 0.3333, 0.3829], ["Ga", 0.3333, 0.6667, 0.3829], ["Ga", 0.3333, 0.1667, 0.3829], ["Ga", 0.5, 0.5, 0.3829], ["Ga", 0.6667, 0.8333, 0.3829], ["Ga", 0.5, 0.0, 0.3829], ["Ga", 0.6667, 0.3333, 0.3829], ["Ga", 0.8333, 0.6667, 0.3829], ["Ga", 0.8333, 0.1667, 0.3829], ["N", 0.1667, 0.6667, 0.3691], ["N", 0.3333, 1.0, 0.3691], ["N", 0.1667, 0.1667, 0.3691], ["N", 0.3333, 0.5, 0.3691], ["N", 0.5, 0.8333, 0.3691], ["N", 0.5, 0.3333, 0.3691], ["N", 0.6667, 0.6667, 0.3691], ["N", 0.8333, 1.0, 0.3691], ["N", 0.6667, 0.1667, 0.3691], ["N", 0.8333, 0.5, 0.3691], ["N", 0.0, 0.8333, 0.3691], ["N", 1.0, 0.3333, 0.3691], ["H", 0.3333, 1.0, 0.347], ["H", 0.1667, 0.1667, 0.347], ["H", 0.3333, 0.5, 0.347], ["H", 0.5, 0.8333, 0.347], ["H", 0.6667, 0.6667, 0.347], ["H", 0.6667, 0.1667, 0.347], ["H", 0.8333, 0.5, 0.347], ["H", 0.0, 0.8333, 0.347], ["H", 1.0, 0.3333, 0.347], ["Ga", 0.0053, 0.5041, 0.9963], ["Ga", 0.1681, 0.8358, 0.0015], ["Ga", 0.0033, 0.0057, 0.0024], ["Ga", 0.1712, 0.3355, 0.002], ["Ga", 0.3311, 0.6717, 0.0016], ["Ga", 0.3375, 0.1654, 0.0015], ["Ga", 0.5012, 0.5085, 0.0013], ["Ga", 0.6725, 0.8394, 0.0025], ["Ga", 0.5051, 0.0044, 0.0018], ["Ga", 0.6673, 0.3333, 0.9988], ["Ga", 0.8284, 0.6635, 0.9965], ["Ga", 0.8328, 0.1699, 0.0004], ["N", 0.164, 0.6679, 0.0149], ["N", 0.3361, 0.0007, 0.0155], ["N", 0.1721, 0.1694, 0.0151], ["N", 0.3337, 0.5046, 0.015], ["N", 0.5027, 0.8352, 0.0139], ["N", 0.5016, 0.3389, 0.0127], ["N", 0.6705, 0.6704, 0.0144], ["N", 0.8372, 0.0067, 0.0152], ["N", 0.6701, 0.171, 0.0151], ["N", 0.8362, 0.5024, 0.0116], ["N", 0.9958, 0.8324, 0.012], ["N", 0.0024, 0.3358, 0.0123], ["Ga", 0.1655, 0.6659, 0.0565], ["Ga", 0.3336, 0.9999, 0.0571], ["Ga", 0.1677, 0.1672, 0.0571], ["Ga", 0.3336, 0.5007, 0.0569], ["Ga", 0.5, 0.8334, 0.0566], ["Ga", 0.5008, 0.3342, 0.0559], ["Ga", 0.6681, 0.6669, 0.0565], ["Ga", 0.8339, 0.0015, 0.0571], ["Ga", 0.6674, 0.1677, 0.0568], ["Ga", 0.8344, 0.5007, 0.0548], ["Ga", 0.9986, 0.832, 0.0557], ["Ga", 1.0, 0.3344, 0.0556], ["N", 0.0, 0.5, 0.0702], ["N", 0.1667, 0.8333, 0.0702], ["N", 0.0, 0.0, 0.0702], ["N", 0.1667, 0.3333, 0.0702], ["N", 0.3333, 0.6667, 0.0702], ["N", 0.3333, 0.1667, 0.0702], ["N", 0.5, 0.5, 0.0702], ["N", 0.6667, 0.8333, 0.0702], ["N", 0.5, 0.0, 0.0702], ["N", 0.6667, 0.3333, 0.0702], ["N", 0.8333, 0.6667, 0.0702], ["N", 0.8333, 0.1667, 0.0702], ["Ga", 0.0, 0.5, 0.1126], ["Ga", 0.1667, 0.8333, 0.1126], ["Ga", 0.0, 0.0, 0.1126], ["Ga", 0.1667, 0.3333, 0.1126], ["Ga", 0.3333, 0.6667, 0.1126], ["Ga", 0.3333, 0.1667, 0.1126], ["Ga", 0.5, 0.5, 0.1126], ["Ga", 0.6667, 0.8333, 0.1126], ["Ga", 0.5, 0.0, 0.1126], ["Ga", 0.6667, 0.3333, 0.1126], ["Ga", 0.8333, 0.6667, 0.1126], ["Ga", 0.8333, 0.1667, 0.1126], ["N", 0.1667, 0.6667, 0.1265], ["N", 0.3333, 1.0, 0.1265], ["N", 0.1667, 0.1667, 0.1265], ["N", 0.3333, 0.5, 0.1265], ["N", 0.5, 0.8333, 0.1265], ["N", 0.5, 0.3333, 0.1265], ["N", 0.6667, 0.6667, 0.1265], ["N", 0.8333, 1.0, 0.1265], ["N", 0.6667, 0.1667, 0.1265], ["N", 0.8333, 0.5, 0.1265], ["N", 0.0, 0.8333, 0.1265], ["N", 1.0, 0.3333, 0.1265], ["Ga", 0.1667, 0.6667, 0.1689], ["Ga", 0.3333, 1.0, 0.1689], ["Ga", 0.1667, 0.1667, 0.1689], ["Ga", 0.3333, 0.5, 0.1689], ["Ga", 0.5, 0.8333, 0.1689], ["Ga", 0.5, 0.3333, 0.1689], ["Ga", 0.6667, 0.6667, 0.1689], ["Ga", 0.8333, 1.0, 0.1689], ["Ga", 0.6667, 0.1667, 0.1689], ["Ga", 0.8333, 0.5, 0.1689], ["Ga", 0.0, 0.8333, 0.1689], ["Ga", 1.0, 0.3333, 0.1689], ["N", 0.0, 0.5, 0.1827], ["N", 0.1667, 0.8333, 0.1827], ["N", 0.0, 0.0, 0.1827], ["N", 0.1667, 0.3333, 0.1827], ["N", 0.3333, 0.6667, 0.1827], ["N", 0.3333, 0.1667, 0.1827], ["N", 0.5, 0.5, 0.1827], ["N", 0.6667, 0.8333, 0.1827], ["N", 0.5, 0.0, 0.1827], ["N", 0.6667, 0.3333, 0.1827], ["N", 0.8333, 0.6667, 0.1827], ["N", 0.8333, 0.1667, 0.1827], ["Ga", 0.0, 0.5, 0.2252], ["Ga", 0.1667, 0.8333, 0.2252], ["Ga", 0.0, 0.0, 0.2252], ["Ga", 0.1667, 0.3333, 0.2252], ["Ga", 0.3333, 0.6667, 0.2252], ["Ga", 0.3333, 0.1667, 0.2252], ["Ga", 0.5, 0.5, 0.2252], ["Ga", 0.6667, 0.8333, 0.2252], ["Ga", 0.5, 0.0, 0.2252], ["Ga", 0.6667, 0.3333, 0.2252], ["Ga", 0.8333, 0.6667, 0.2252], ["Ga", 0.8333, 0.1667, 0.2252], ["N", 0.1667, 0.6667, 0.239], ["N", 0.3333, 1.0, 0.239], ["N", 0.1667, 0.1667, 0.239], ["N", 0.3333, 0.5, 0.239], ["N", 0.5, 0.8333, 0.239], ["N", 0.5, 0.3333, 0.239], ["N", 0.6667, 0.6667, 0.239], ["N", 0.8333, 1.0, 0.239], ["N", 0.6667, 0.1667, 0.239], ["N", 0.8333, 0.5, 0.239], ["N", 0.0, 0.8333, 0.239], ["N", 1.0, 0.3333, 0.239], ["H", 0.3333, 1.0, 0.2611], ["H", 0.1667, 0.1667, 0.2611], ["H", 0.3333, 0.5, 0.2611], ["H", 0.5, 0.8333, 0.2611], ["H", 0.6667, 0.6667, 0.2611], ["H", 0.6667, 0.1667, 0.2611], ["H", 0.8333, 0.5, 0.2611], ["H", 0.0, 0.8333, 0.2611], ["H", 1.0, 0.3333, 0.2611], ["O", 0.1424, 0.47, 0.8526], ["Al", 0.9568, 0.619, 0.7804], ["O", 0.3038, 0.6513, 0.9619], ["O", 0.9503, 0.9069, 0.6475], ["O", 0.9826, 0.3254, 0.6978], ["O", 0.1951, 0.8427, 0.9622], ["Sm", 0.7161, 0.4569, 0.9225], ["Al", 0.1851, 0.1742, 0.9482], ["Al", 0.9997, 0.314, 0.6607], ["O", 0.0334, 0.5229, 0.9572], ["Al", 0.7076, 0.7626, 0.7257], ["Al", 0.7142, 0.9116, 0.8933], ["Sm", 0.7975, 0.1217, 0.713], ["O", 0.8375, 0.8365, 0.7543], ["O", 0.4629, 0.6324, 0.8597], ["Al", 0.8002, 0.8833, 0.6676], ["Al", 0.658, 0.6953, 0.9453], ["Sm", 0.5396, 0.8016, 0.8226], ["O", 0.7434, 0.4923, 0.8228], ["Sm", 0.4446, 0.5287, 0.769], ["Al", 0.3493, 0.9929, 0.945], ["Al", 0.4298, 0.0581, 0.7174], ["Al", 0.3114, 0.5142, 0.8411], ["O", 0.3779, 0.8599, 0.8047], ["O", 0.6693, 0.3301, 0.6471], ["Sm", 0.6269, 0.3868, 0.7326], ["Al", 0.0183, 0.7963, 0.6627], ["O", 0.4769, 0.5355, 0.6509], ["O", 0.0539, 0.4661, 0.7494], ["O", 0.8331, 0.6121, 0.8858], ["O", 0.8883, 0.4207, 0.8609], ["O", 0.0205, 0.249, 0.8927], ["O", 0.3435, 0.8691, 0.7423], ["O", 0.6406, 0.6008, 0.7431], ["Sm", 0.6902, 0.1856, 0.8551], ["O", 0.1943, 0.0085, 0.8021], ["O", 0.0936, 0.7074, 0.8519], ["Al", 0.853, 0.0179, 0.9471], ["O", 0.6737, 0.7332, 0.6882], ["Al", 0.019, 0.7241, 0.8852], ["O", 0.499, 0.5685, 0.9625], ["O", 0.9318, 0.2188, 0.8301], ["O", 0.1925, 0.1562, 0.9116], ["O", 0.3422, 0.5889, 0.8067], ["Al", 0.0363, 0.5361, 0.8403], ["Al", 0.0302, 0.9259, 0.7832], ["O", 0.6218, 0.7391, 0.9099], ["Sm", 0.0084, 0.3101, 0.7814], ["Al", 0.0348, 0.9896, 0.7124], ["O", 0.7824, 0.5274, 0.7693], ["Sm", 0.5367, 0.0622, 0.7769], ["O", 0.5975, 0.2012, 0.8164], ["Al", 0.8274, 0.4665, 0.6639], ["O", 0.173, 0.8192, 0.6464], ["O", 0.3443, 0.1262, 0.8519], ["Sm", 0.4022, 0.2445, 0.8894], ["O", 0.641, 0.0076, 0.9096], ["O", 0.9222, 0.9931, 0.7984], ["O", 0.6564, 0.8824, 0.7381], ["O", 0.659, 0.3079, 0.9599], ["O", 0.0805, 0.7238, 0.7543], ["Sm", 0.2475, 0.6836, 0.7728], ["Al", 0.5081, 0.1789, 0.6596], ["O", 0.419, 0.1436, 0.7484], ["O", 0.172, 0.1534, 0.702], ["O", 0.092, 0.996, 0.7481], ["O", 0.9318, 0.7521, 0.7961], ["O", 0.5103, 0.0268, 0.9625], ["Al", 0.0436, 0.0355, 0.891], ["O", 0.2202, 0.3416, 0.9619], ["O", 0.0744, 0.6405, 0.9098], ["O", 0.0156, 0.0597, 0.963], ["Al", 0.7586, 0.678, 0.7775], ["Sm", 0.2664, 0.2079, 0.7462], ["O", 0.0777, 0.8987, 0.8879], ["Sm", 0.9988, 0.4114, 0.9092], ["O", 0.9628, 0.4456, 0.6468], ["Al", 0.185, 0.6982, 0.9411], ["O", 0.51, 0.2174, 0.6957], ["Al", 0.3289, 0.5164, 0.9482], ["O", 0.7776, 0.2934, 0.9148], ["Al", 0.764, 0.4822, 0.8587], ["Al", 0.3369, 0.8353, 0.6672], ["O", 0.8067, 0.1416, 0.9596], ["Al", 0.475, 0.5833, 0.8951], ["Al", 0.1641, 0.7981, 0.7198], ["O", 0.1607, 0.3362, 0.6488], ["O", 0.03, 0.8346, 0.6998], ["Sm", 0.3294, 0.3288, 0.6778], ["O", 0.4627, 0.109, 0.9151], ["O", 0.4764, 0.0098, 0.6482], ["O", 0.5251, 0.4632, 0.908], ["O", 0.8853, 0.1317, 0.7539], ["O", 0.3585, 0.7069, 0.6453], ["O", 0.4586, 0.7982, 0.6903], ["O", 0.578, 0.0421, 0.7239], ["Al", 0.0086, 0.4855, 0.7139], ["O", 0.211, 0.3096, 0.7815], ["O", 0.0363, 0.0857, 0.8548], ["Al", 0.0795, 0.275, 0.8573], ["O", 0.8776, 0.9767, 0.9112], ["O", 0.7743, 0.6367, 0.9563], ["O", 0.8702, 0.6355, 0.6493], ["O", 0.6273, 0.694, 0.7961], ["O", 0.6745, 0.9811, 0.7951], ["O", 0.7368, 0.9408, 0.8553], ["Al", 0.6645, 0.1612, 0.9404], ["Al", 0.7867, 0.9602, 0.7701], ["O", 0.7209, 0.8581, 0.9628], ["O", 0.6253, 0.3324, 0.8749], ["Sm", 0.2681, 0.9163, 0.8375], ["O", 0.3295, 0.8467, 0.9207], ["O", 0.4778, 0.9595, 0.8615], ["O", 0.858, 0.1521, 0.6495], ["O", 0.4112, 0.3921, 0.7223], ["O", 0.4009, 0.671, 0.7465], ["O", 0.3696, 0.1995, 0.6462], ["O", 0.3055, 0.1258, 0.9617], ["O", 0.2714, 0.3411, 0.8493], ["O", 0.6588, 0.8486, 0.6446], ["O", 0.694, 0.2776, 0.7649], ["Sm", 0.3143, 0.2261, 0.8152], ["Al", 0.8887, 0.0384, 0.8324], ["O", 0.4969, 0.3617, 0.7862], ["Al", 0.467, 0.9598, 0.8989], ["O", 0.3127, 0.5265, 0.9117], ["Al", 0.4801, 0.8363, 0.7275], ["Al", 0.5123, 0.7078, 0.665], ["O", 0.3, 0.9319, 0.6945], ["O", 0.8786, 0.9816, 0.6992], ["Al", 0.6627, 0.367, 0.7953], ["O", 0.8306, 0.4551, 0.7019], ["O", 0.1296, 0.6491, 0.6994], ["O", 0.0332, 0.5399, 0.8023]]}, "structure_after_r2scan": {"lattice_angstrom": [[9.567, 5.524, 0.0], [-9.567, 5.524, 0.0], [0.0, 0.0, 46.14]], "sites_fractional": [["Ga", 0.9969, 0.4959, 0.6059], ["Ga", 0.1697, 0.8314, 0.6072], ["Ga", 0.9917, 0.9889, 0.608], ["Ga", 0.1666, 0.3323, 0.6071], ["Ga", 0.3284, 0.6656, 0.6073], ["Ga", 0.3324, 0.1669, 0.607], ["Ga", 0.4941, 0.5036, 0.6115], ["Ga", 0.661, 0.8337, 0.6046], ["Ga", 0.4983, 0.9991, 0.6092], ["Ga", 0.6652, 0.3329, 0.6061], ["Ga", 0.8334, 0.662, 0.6081], ["Ga", 0.8303, 0.1618, 0.61], ["N", 0.1621, 0.6627, 0.5933], ["N", 0.332, 0.9998, 0.5937], ["N", 0.1603, 0.1597, 0.5952], ["N", 0.3311, 0.4999, 0.5937], ["N", 0.4946, 0.8337, 0.5928], ["N", 0.4996, 0.3392, 0.5944], ["N", 0.6666, 0.6647, 0.5955], ["N", 0.8327, 0.9991, 0.5939], ["N", 0.6675, 0.1657, 0.5944], ["N", 0.8313, 0.4979, 0.5931], ["N", 0.9996, 0.828, 0.5939], ["N", 0.9971, 0.3283, 0.5938], ["Ga", 0.1665, 0.6663, 0.5514], ["Ga", 0.3336, 1.0, 0.5518], ["Ga", 0.1656, 0.1655, 0.5522], ["Ga", 0.3337, 0.5003, 0.5519], ["Ga", 0.4986, 0.834, 0.5513], ["Ga", 0.5001, 0.3352, 0.5522], ["Ga", 0.6662, 0.665, 0.5524], ["Ga", 0.834, 0.0011, 0.5517], ["Ga", 0.6671, 0.1659, 0.5522], ["Ga", 0.8331, 0.5, 0.5512], ["Ga", 0.0001, 0.8325, 0.5518], ["Ga", 0.9993, 0.332, 0.5519], ["N", 0.0, 0.5, 0.5379], ["N", 0.1667, 0.8333, 0.5379], ["N", 0.0, 0.0, 0.5379], ["N", 0.1667, 0.3333, 0.5379], ["N", 0.3333, 0.6667, 0.5379], ["N", 0.3333, 0.1667, 0.5379], ["N", 0.5, 0.5, 0.5379], ["N", 0.6667, 0.8333, 0.5379], ["N", 0.5, 0.0, 0.5379], ["N", 0.6667, 0.3333, 0.5379], ["N", 0.8333, 0.6667, 0.5379], ["N", 0.8333, 0.1667, 0.5379], ["Ga", 0.0, 0.5, 0.4955], ["Ga", 0.1667, 0.8333, 0.4955], ["Ga", 0.0, 0.0, 0.4955], ["Ga", 0.1667, 0.3333, 0.4955], ["Ga", 0.3333, 0.6667, 0.4955], ["Ga", 0.3333, 0.1667, 0.4955], ["Ga", 0.5, 0.5, 0.4955], ["Ga", 0.6667, 0.8333, 0.4955], ["Ga", 0.5, 0.0, 0.4955], ["Ga", 0.6667, 0.3333, 0.4955], ["Ga", 0.8333, 0.6667, 0.4955], ["Ga", 0.8333, 0.1667, 0.4955], ["N", 0.1667, 0.6667, 0.4817], ["N", 0.3333, 1.0, 0.4817], ["N", 0.1667, 0.1667, 0.4817], ["N", 0.3333, 0.5, 0.4817], ["N", 0.5, 0.8333, 0.4817], ["N", 0.5, 0.3333, 0.4817], ["N", 0.6667, 0.6667, 0.4817], ["N", 0.8333, 1.0, 0.4817], ["N", 0.6667, 0.1667, 0.4817], ["N", 0.8333, 0.5, 0.4817], ["N", 0.0, 0.8333, 0.4817], ["N", 1.0, 0.3333, 0.4817], ["Ga", 0.1667, 0.6667, 0.4392], ["Ga", 0.3333, 1.0, 0.4392], ["Ga", 0.1667, 0.1667, 0.4392], ["Ga", 0.3333, 0.5, 0.4392], ["Ga", 0.5, 0.8333, 0.4392], ["Ga", 0.5, 0.3333, 0.4392], ["Ga", 0.6667, 0.6667, 0.4392], ["Ga", 0.8333, 1.0, 0.4392], ["Ga", 0.6667, 0.1667, 0.4392], ["Ga", 0.8333, 0.5, 0.4392], ["Ga", 0.0, 0.8333, 0.4392], ["Ga", 1.0, 0.3333, 0.4392], ["N", 0.0, 0.5, 0.4254], ["N", 0.1667, 0.8333, 0.4254], ["N", 0.0, 0.0, 0.4254], ["N", 0.1667, 0.3333, 0.4254], ["N", 0.3333, 0.6667, 0.4254], ["N", 0.3333, 0.1667, 0.4254], ["N", 0.5, 0.5, 0.4254], ["N", 0.6667, 0.8333, 0.4254], ["N", 0.5, 0.0, 0.4254], ["N", 0.6667, 0.3333, 0.4254], ["N", 0.8333, 0.6667, 0.4254], ["N", 0.8333, 0.1667, 0.4254], ["Ga", 0.0, 0.5, 0.3829], ["Ga", 0.1667, 0.8333, 0.3829], ["Ga", 0.0, 0.0, 0.3829], ["Ga", 0.1667, 0.3333, 0.3829], ["Ga", 0.3333, 0.6667, 0.3829], ["Ga", 0.3333, 0.1667, 0.3829], ["Ga", 0.5, 0.5, 0.3829], ["Ga", 0.6667, 0.8333, 0.3829], ["Ga", 0.5, 0.0, 0.3829], ["Ga", 0.6667, 0.3333, 0.3829], ["Ga", 0.8333, 0.6667, 0.3829], ["Ga", 0.8333, 0.1667, 0.3829], ["N", 0.1667, 0.6667, 0.3691], ["N", 0.3333, 1.0, 0.3691], ["N", 0.1667, 0.1667, 0.3691], ["N", 0.3333, 0.5, 0.3691], ["N", 0.5, 0.8333, 0.3691], ["N", 0.5, 0.3333, 0.3691], ["N", 0.6667, 0.6667, 0.3691], ["N", 0.8333, 1.0, 0.3691], ["N", 0.6667, 0.1667, 0.3691], ["N", 0.8333, 0.5, 0.3691], ["N", 0.0, 0.8333, 0.3691], ["N", 1.0, 0.3333, 0.3691], ["H", 0.3333, 1.0, 0.347], ["H", 0.1667, 0.1667, 0.347], ["H", 0.3333, 0.5, 0.347], ["H", 0.5, 0.8333, 0.347], ["H", 0.6667, 0.6667, 0.347], ["H", 0.6667, 0.1667, 0.347], ["H", 0.8333, 0.5, 0.347], ["H", 0.0, 0.8333, 0.347], ["H", 1.0, 0.3333, 0.347], ["Ga", 0.0017, 0.5055, 0.9971], ["Ga", 0.1689, 0.8364, 0.0021], ["Ga", 0.0027, 0.0036, 0.0029], ["Ga", 0.1699, 0.334, 0.0017], ["Ga", 0.3288, 0.6684, 0.0007], ["Ga", 0.3389, 0.1655, 0.0015], ["Ga", 0.5016, 0.5083, 0.0017], ["Ga", 0.6715, 0.8344, 0.0009], ["Ga", 0.5065, 0.0033, 0.0019], ["Ga", 0.6694, 0.332, 0.998], ["Ga", 0.8285, 0.664, 0.998], ["Ga", 0.8324, 0.1668, 0.0], ["N", 0.1648, 0.668, 0.0149], ["N", 0.3377, 0.0013, 0.0156], ["N", 0.1725, 0.1689, 0.0151], ["N", 0.332, 0.5027, 0.0149], ["N", 0.5017, 0.8318, 0.0132], ["N", 0.5033, 0.3382, 0.0124], ["N", 0.6695, 0.6691, 0.0152], ["N", 0.8354, 0.0031, 0.015], ["N", 0.671, 0.1702, 0.0151], ["N", 0.8338, 0.501, 0.0127], ["N", 0.9973, 0.8322, 0.0129], ["N", 0.0016, 0.3358, 0.012], ["Ga", 0.1659, 0.666, 0.0565], ["Ga", 0.334, 0.0001, 0.0571], ["Ga", 0.1679, 0.1673, 0.057], ["Ga", 0.3332, 0.5007, 0.0568], ["Ga", 0.5001, 0.8328, 0.056], ["Ga", 0.5014, 0.3343, 0.0556], ["Ga", 0.6679, 0.6673, 0.0567], ["Ga", 0.8331, 0.0007, 0.0568], ["Ga", 0.6676, 0.1679, 0.0566], ["Ga", 0.8336, 0.5002, 0.0551], ["Ga", 0.9986, 0.8319, 0.056], ["Ga", 0.9997, 0.3342, 0.0554], ["N", 0.0, 0.5, 0.0702], ["N", 0.1667, 0.8333, 0.0702], ["N", 0.0, 0.0, 0.0702], ["N", 0.1667, 0.3333, 0.0702], ["N", 0.3333, 0.6667, 0.0702], ["N", 0.3333, 0.1667, 0.0702], ["N", 0.5, 0.5, 0.0702], ["N", 0.6667, 0.8333, 0.0702], ["N", 0.5, 0.0, 0.0702], ["N", 0.6667, 0.3333, 0.0702], ["N", 0.8333, 0.6667, 0.0702], ["N", 0.8333, 0.1667, 0.0702], ["Ga", 0.0, 0.5, 0.1126], ["Ga", 0.1667, 0.8333, 0.1126], ["Ga", 0.0, 0.0, 0.1126], ["Ga", 0.1667, 0.3333, 0.1126], ["Ga", 0.3333, 0.6667, 0.1126], ["Ga", 0.3333, 0.1667, 0.1126], ["Ga", 0.5, 0.5, 0.1126], ["Ga", 0.6667, 0.8333, 0.1126], ["Ga", 0.5, 0.0, 0.1126], ["Ga", 0.6667, 0.3333, 0.1126], ["Ga", 0.8333, 0.6667, 0.1126], ["Ga", 0.8333, 0.1667, 0.1126], ["N", 0.1667, 0.6667, 0.1265], ["N", 0.3333, 1.0, 0.1265], ["N", 0.1667, 0.1667, 0.1265], ["N", 0.3333, 0.5, 0.1265], ["N", 0.5, 0.8333, 0.1265], ["N", 0.5, 0.3333, 0.1265], ["N", 0.6667, 0.6667, 0.1265], ["N", 0.8333, 1.0, 0.1265], ["N", 0.6667, 0.1667, 0.1265], ["N", 0.8333, 0.5, 0.1265], ["N", 0.0, 0.8333, 0.1265], ["N", 1.0, 0.3333, 0.1265], ["Ga", 0.1667, 0.6667, 0.1689], ["Ga", 0.3333, 1.0, 0.1689], ["Ga", 0.1667, 0.1667, 0.1689], ["Ga", 0.3333, 0.5, 0.1689], ["Ga", 0.5, 0.8333, 0.1689], ["Ga", 0.5, 0.3333, 0.1689], ["Ga", 0.6667, 0.6667, 0.1689], ["Ga", 0.8333, 1.0, 0.1689], ["Ga", 0.6667, 0.1667, 0.1689], ["Ga", 0.8333, 0.5, 0.1689], ["Ga", 0.0, 0.8333, 0.1689], ["Ga", 1.0, 0.3333, 0.1689], ["N", 0.0, 0.5, 0.1827], ["N", 0.1667, 0.8333, 0.1827], ["N", 0.0, 0.0, 0.1827], ["N", 0.1667, 0.3333, 0.1827], ["N", 0.3333, 0.6667, 0.1827], ["N", 0.3333, 0.1667, 0.1827], ["N", 0.5, 0.5, 0.1827], ["N", 0.6667, 0.8333, 0.1827], ["N", 0.5, 0.0, 0.1827], ["N", 0.6667, 0.3333, 0.1827], ["N", 0.8333, 0.6667, 0.1827], ["N", 0.8333, 0.1667, 0.1827], ["Ga", 0.0, 0.5, 0.2252], ["Ga", 0.1667, 0.8333, 0.2252], ["Ga", 0.0, 0.0, 0.2252], ["Ga", 0.1667, 0.3333, 0.2252], ["Ga", 0.3333, 0.6667, 0.2252], ["Ga", 0.3333, 0.1667, 0.2252], ["Ga", 0.5, 0.5, 0.2252], ["Ga", 0.6667, 0.8333, 0.2252], ["Ga", 0.5, 0.0, 0.2252], ["Ga", 0.6667, 0.3333, 0.2252], ["Ga", 0.8333, 0.6667, 0.2252], ["Ga", 0.8333, 0.1667, 0.2252], ["N", 0.1667, 0.6667, 0.239], ["N", 0.3333, 1.0, 0.239], ["N", 0.1667, 0.1667, 0.239], ["N", 0.3333, 0.5, 0.239], ["N", 0.5, 0.8333, 0.239], ["N", 0.5, 0.3333, 0.239], ["N", 0.6667, 0.6667, 0.239], ["N", 0.8333, 1.0, 0.239], ["N", 0.6667, 0.1667, 0.239], ["N", 0.8333, 0.5, 0.239], ["N", 0.0, 0.8333, 0.239], ["N", 1.0, 0.3333, 0.239], ["H", 0.3333, 1.0, 0.2611], ["H", 0.1667, 0.1667, 0.2611], ["H", 0.3333, 0.5, 0.2611], ["H", 0.5, 0.8333, 0.2611], ["H", 0.6667, 0.6667, 0.2611], ["H", 0.6667, 0.1667, 0.2611], ["H", 0.8333, 0.5, 0.2611], ["H", 0.0, 0.8333, 0.2611], ["H", 1.0, 0.3333, 0.2611], ["O", 0.1536, 0.4764, 0.8537], ["Al", 0.9643, 0.6186, 0.7806], ["O", 0.2842, 0.636, 0.9608], ["O", 0.9401, 0.9079, 0.6466], ["O", 0.0068, 0.3489, 0.6957], ["O", 0.1986, 0.8487, 0.9629], ["Sm", 0.7957, 0.4925, 0.9254], ["Al", 0.183, 0.168, 0.9485], ["Al", 0.0047, 0.328, 0.6588], ["O", 0.0134, 0.538, 0.9581], ["Al", 0.7098, 0.7781, 0.7227], ["Al", 0.7266, 0.9224, 0.8936], ["Sm", 0.8124, 0.1376, 0.709], ["O", 0.862, 0.8556, 0.7469], ["O", 0.4772, 0.6257, 0.8596], ["Al", 0.7853, 0.873, 0.6663], ["Al", 0.6526, 0.6726, 0.9424], ["Sm", 0.5561, 0.8122, 0.825], ["O", 0.7656, 0.4975, 0.8226], ["Sm", 0.4497, 0.5327, 0.7668], ["Al", 0.3554, 0.9945, 0.9456], ["Al", 0.4357, 0.0603, 0.7169], ["Al", 0.3212, 0.5166, 0.8412], ["O", 0.4016, 0.8732, 0.8062], ["O", 0.6694, 0.3402, 0.6472], ["Sm", 0.6315, 0.3898, 0.7323], ["Al", 0.0082, 0.8011, 0.6624], ["O", 0.4674, 0.5343, 0.6502], ["O", 0.0675, 0.4693, 0.7476], ["O", 0.8439, 0.6374, 0.8827], ["O", 0.9024, 0.4332, 0.8625], ["O", 0.0393, 0.2346, 0.8893], ["O", 0.3698, 0.8919, 0.745], ["O", 0.6566, 0.6175, 0.7408], ["Sm", 0.6969, 0.194, 0.8572], ["O", 0.2243, 0.0272, 0.8018], ["O", 0.1059, 0.7111, 0.8522], ["Al", 0.8526, 0.0053, 0.9474], ["O", 0.6546, 0.7267, 0.6869], ["Al", 0.0273, 0.7399, 0.8834], ["O", 0.4953, 0.5713, 0.9641], ["O", 0.9445, 0.2309, 0.8293], ["O", 0.1988, 0.1559, 0.9122], ["O", 0.362, 0.598, 0.8075], ["Al", 0.0461, 0.5403, 0.8402], ["Al", 0.0592, 0.9355, 0.785], ["O", 0.6226, 0.7557, 0.9099], ["Sm", 0.0088, 0.3055, 0.7797], ["Al", 0.0058, 0.9694, 0.7185], ["O", 0.7939, 0.5368, 0.7682], ["Sm", 0.5587, 0.0663, 0.7765], ["O", 0.588, 0.21, 0.8167], ["Al", 0.8293, 0.4733, 0.6633], ["O", 0.1618, 0.8171, 0.6474], ["O", 0.3688, 0.1436, 0.858], ["Sm", 0.4285, 0.2666, 0.8967], ["O", 0.6509, 0.0141, 0.9107], ["O", 0.9484, 0.0042, 0.7952], ["O", 0.6517, 0.8831, 0.7415], ["O", 0.6769, 0.3098, 0.959], ["O", 0.0803, 0.7088, 0.7524], ["Sm", 0.2599, 0.6943, 0.7738], ["Al", 0.5074, 0.1857, 0.6592], ["O", 0.4492, 0.1596, 0.7483], ["O", 0.1402, 0.1416, 0.7075], ["O", 0.1203, 0.9611, 0.7471], ["O", 0.9469, 0.7608, 0.7936], ["O", 0.5141, 0.0252, 0.9629], ["Al", 0.0526, 0.0519, 0.8886], ["O", 0.2148, 0.3372, 0.9613], ["O", 0.0582, 0.6445, 0.9108], ["O", 0.0166, 0.0509, 0.9634], ["Al", 0.7803, 0.6942, 0.7723], ["Sm", 0.2693, 0.1977, 0.7489], ["O", 0.0934, 0.9153, 0.8845], ["Sm", 0.0329, 0.4128, 0.904], ["O", 0.9662, 0.4581, 0.6456], ["Al", 0.1736, 0.7004, 0.9417], ["O", 0.4984, 0.2197, 0.6951], ["Al", 0.3292, 0.5127, 0.9482], ["O", 0.8048, 0.2912, 0.9139], ["Al", 0.7779, 0.4977, 0.859], ["Al", 0.2875, 0.7888, 0.6737], ["O", 0.8084, 0.1312, 0.96], ["Al", 0.4931, 0.5947, 0.8957], ["Al", 0.1486, 0.8188, 0.7217], ["O", 0.1579, 0.3361, 0.647], ["O", 0.0103, 0.8281, 0.6996], ["Sm", 0.3119, 0.3174, 0.6798], ["O", 0.4798, 0.1095, 0.9163], ["O", 0.4935, 0.0307, 0.6474], ["O", 0.5736, 0.5107, 0.9149], ["O", 0.8919, 0.1215, 0.7512], ["O", 0.3379, 0.6958, 0.6462], ["O", 0.4419, 0.7878, 0.6907], ["O", 0.5878, 0.0472, 0.7176], ["Al", 0.0238, 0.5018, 0.7132], ["O", 0.228, 0.3193, 0.7823], ["O", 0.0376, 0.0801, 0.8502], ["Al", 0.0916, 0.2666, 0.853], ["O", 0.8877, 0.9803, 0.9112], ["O", 0.7808, 0.6385, 0.9587], ["O", 0.8633, 0.6391, 0.649], ["O", 0.6745, 0.7487, 0.7909], ["O", 0.7232, 0.0115, 0.8008], ["O", 0.7499, 0.9543, 0.8562], ["Al", 0.6758, 0.1612, 0.9391], ["Al", 0.7924, 0.9516, 0.771], ["O", 0.7212, 0.8433, 0.9618], ["O", 0.6436, 0.3534, 0.8766], ["Sm", 0.2847, 0.9292, 0.841], ["O", 0.3257, 0.8452, 0.9206], ["O", 0.4871, 0.9537, 0.8634], ["O", 0.8578, 0.1655, 0.6499], ["O", 0.4105, 0.3908, 0.7239], ["O", 0.3985, 0.672, 0.7437], ["O", 0.3634, 0.1996, 0.6459], ["O", 0.3143, 0.1316, 0.9613], ["O", 0.2798, 0.3441, 0.8474], ["O", 0.6466, 0.8471, 0.6438], ["O", 0.7305, 0.2882, 0.7672], ["Sm", 0.3656, 0.2453, 0.8172], ["Al", 0.8853, 0.044, 0.828], ["O", 0.5298, 0.3833, 0.7833], ["Al", 0.474, 0.9551, 0.9007], ["O", 0.3231, 0.5152, 0.911], ["Al", 0.4838, 0.8426, 0.7267], ["Al", 0.4983, 0.7044, 0.6645], ["O", 0.2911, 0.933, 0.6968], ["O", 0.8564, 0.9626, 0.6988], ["Al", 0.6845, 0.3775, 0.7947], ["O", 0.8434, 0.4622, 0.7011], ["O", 0.1415, 0.6701, 0.6981], ["O", 0.0416, 0.5429, 0.8024]]}, "definitions": "The barrier for holes is the channel's valence edge less the insulator's, and that for electrons is the insulator's conduction edge less the channel's. By our own rule, the glass's valence edge passes over one filled level for every 20 anions, which in oxides usually puts it 0.2 to 0.7 eV under the highest, and with nitrogen can put it further. Its conduction edge passes over up to as many empty levels that are spread over fewer than ten atoms.", "run_times": ["r²SCAN and HSE06 on the channel's crystal in our DFT code (4 atoms): 11 s on 16 vCPUs (Intel Xeon).", "melt, quench and vibrations of the glass with PET-MAD, 6 runs (115 atoms): 1,391 to 3,081 s each on 4 vCPUs (AMD EPYC, Intel Xeon).", "r²SCAN relaxation of the glass in our DFT code, 6 runs (115 atoms): 122 to 533 s each on 16 vCPUs (AMD EPYC, Intel Xeon).", "levels of the glass in our DFT code, once with HSE06 and twice with dielectric-dependent PBE0, 6 runs (115 atoms): 347 to 653 s each on 16 vCPUs (Intel Xeon).", "melt and quench of the insulator on the channel with PET-MAD, 10 runs (302 atoms): 640 to 1,738 s each on 16 vCPUs (AMD EPYC, Intel Xeon).", "r²SCAN relaxation of the stack in our DFT code, 10 runs (392 atoms): 414 to 1,351 s each on 16 vCPUs (Intel Xeon)."]}